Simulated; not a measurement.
{"formula": "Zr5CS5", "space_group": "C2/m", "property": "optical response and colour of a metal", "method": {"name": "r²SCAN", "program": "dft", "known_error": "In our tests on 21 metals, its reflectance near 633 nm missed the measured one by 4 percentage points in the median, but by 19 to 28 in copper, TiN and AuAl₂, and in an earlier test by 38 in VN."}, "notes": ["The spectrum is that of independent particles, without local fields or spin–orbit coupling. The free electrons' damping isn't calculated, but taken as 0.1 eV. The transitions between bands are smeared by 0.1 eV, and their lifetimes, which would smooth peaks and dips, are left out.", "A reflectance is a flat surface's at normal incidence, and the colour is that of its mirror reflection in daylight. They and ε are means over polarisations. The film is free-standing and has that mean ε, and the sunlight is AM1.5G. The sphere is far smaller than the wavelength, and a value for a range is a mean over photon energy. The dip is the lowest clear local minimum from 390 to 750 nm, and its place is only rough.", "The lowest plasmon is taken as the first energy at which ε₁ rises through zero with an ε₂ under 2, or under 5 if that zero is sharp. The strongest peak of energy loss can lie far higher. Over 8 eV ε₁ often grazes zero, so the plasmon can be many eV wide, and another zero could have counted. Its energy hasn't been tested against measurement."], "caution": "Some of these results are doubtful; see the notes after them.", "structure": {"cell": {"a": 11.489, "b": 5.108, "c": 7.27, "beta": 108.61}, "sites": [["Zr", "2a", 0, 0, 0], ["Zr", "4i", 0.3509, 0, 0.1434], ["Zr", "4i", 0.3571, 0, 0.7073], ["C", "2b", 0, 0.5, 0], ["S", "2d", 0, 0.5, 0.5], ["S", "4i", 0.1631, 0, 0.8196], ["S", "4i", 0.1749, 0, 0.3343]], "relaxed_in": "r²SCAN", "starting_structure": "a calculated one from the Alexandria database"}, "values": {"unscreened_plasma_energy_of_free_electrons_eV": 3.9, "least_unscreened_plasma_energy_over_polarisations_eV": 1.32, "polarisation_of_plasmon_and_onset": "in the direction in which the crystal conducts best", "lowest_plasmon_eV": 19.97, "interband_onset_eV": null, "reflectance_percent": {"450 nm": 23, "550 nm": 51, "633 nm": 60, "650 nm": 61}, "permittivity_at_633_nm": {"ε1": -2.5, "ε2": 14}, "dip_in_reflectance": {"wavelength_nm": 420, "reflectance_percent": 20}, "interband_ε2": {"0.5 eV": 12, "0.75 eV": 11, "1 eV": 17, "1.25 eV": 16, "1.5 eV": 21, "2 eV": 13, "3 eV": 3.7, "5 eV": 7.8}, "plasmonic_quality_−ε1/ε2_at_633_nm": 0.18, "colour_CIELAB": {"L*": 76, "a*": 0, "b*": 32, "C*": 32}, "sunlight_absorbed_by_an_opaque_piece_percent": 46, "daylight_through_a_10_nm_film_percent": 42, "width_of_hyperbolic_range_eV": 0.6, "absorption_of_a_small_sphere_in_water_um2_per_um3": {"400 to 700 nm": 27, "700 to 1350 nm": 4.6}, "mean_interband_ε2_from_800_to_2500_nm": 15}, "ground_state": {"method": "r²SCAN", "program": "dft", "energy_above_hull_meV_per_atom": 62, "magnetic_order": "none"}, "notes_on_the_results": {"notes": ["The free electrons' plasma energy is 3.90 eV (6.4 along b, 1.9 at 4° from a and 1.3 nearly perpendicular to the ab plane). The plasmon is given for light polarised in the direction in which the crystal conducts best. That polarisation's ε₁ first rises through zero at 2.51 eV, but with an ε₂ of 2.2 that is too damped to count as a plasmon. With such a loss a zero counts only if its width is under a fifth of its energy, and this one's width is 0.59 eV. The lowest zero that is sharp, or has little loss, is the plasmon at 19.97 eV.", "Up to 8 eV, the mean ε₂ of the transitions between bands has local peaks of 21 at 1.6 eV and 8.8 at 4.4 eV. For light polarised in the direction in which the crystal conducts best, the ε₂ of the transitions between bands is already over 1 at 0.3 eV, the lowest energy that is looked at, so no onset is given. A clear window, in which it stays under 1 just above the plasmon, is looked for only where the plasmon lies under 5 eV.", "At 633 nm, by axis, ε is −6.1 + 15i at 12° from a, −5.7 + 3.7i along b and 4.1 + 25i at 30° from c. Depending on the polarisation, the reflectance runs from 55 to 68%, a contrast of 13 points.", "Between 0.5 and 5 eV, a small sphere of it in water absorbs with its most prominent peak at 2.21 eV, where its cross-section for each volume is 40 μm² per μm³ and ε is −2.7 + 2.6i for the polarisation that absorbs most. The sphere's plasmon needs ε₁ near −3.5 and a small ε₂.", "From 0.46 eV to 1.06 eV the crystal is hyperbolic: ε₁ is negative for one polarisation and positive for another, and in both larger in size than ε₂. The loss matters least at 0.73 eV, where ε is −66 + 17i along b and 17 + 8.3i at 41° from c. Its lower end is set by the positive ε₁, and just beyond it ε is 17 + 17i at 19° from c. Its upper end is set by the positive ε₁, and just beyond it ε is 20 + 22i along c. The next widest such range is from 1.08 to 1.52 eV.", "Its free electrons move almost only along one direction. Such a metal often opens a gap by a Peierls distortion, which needs a larger cell or less symmetry than the relaxation allows."]}, "run_times": {"this_property": ["r²SCAN single point with independent-particle optics (11 atoms, 288 k-points, 134 bands, k·p interpolation between the k-points): 39 s on 16 vCPUs (AMD EPYC)."]}}